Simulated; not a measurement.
{"material": "amorphous MgO on Ge", "family": "amorphous insulators on silicon, germanium and other cubic channels", "design": {"channel": "Ge", "host": "Mg", "guest": null, "share": 0.3, "nitrogen": 0}, "what": "one periodic stack of amorphous MgO and Ge(001), with two interfaces", "formula": "Mg80Ge88O96", "method": "A stack is periodic, with two abrupt interfaces on Ge(001), and has no native oxide, interlayer, hydrogen or fixed charge. The insulator has just enough extra anions to take the electrons of the faces' cut bonds. The insulator was melted and quenched between the faces by the learned potential PET-MAD, with every mass set to 25 u, under restraints that keep the channel whole, its back bonds free of anions, the anions apart and the film unpolarised. Then r²SCAN relaxed it for up to about eight steps at one k-point, with the channel's inner planes held, and lined up the two sides by the potentials at their atoms. The insulator's edges are medians over 6 cells of the glass alone, which PET-MAD quenched and r²SCAN relaxed. They are from PBE0 with 1/ε∞ of exact exchange, in one snapshot of PET-MAD's zero-point and 300 K vibrations. The channel's edges are HSE06's at r²SCAN's lattice, with the valence edge raised as spin–orbit coupling raises r²SCAN's. The code is our DFT code, but for the channel's lattice and spin–orbit shift and the glass's ε∞, which are VASP's.", "check_against_measurements": {"summary": "This method failed its check, against internal photoemission from one group on 12 channels and photoemission from seven groups on silicon. Between channels, a change in the insulator's conduction edge over the channel's valence edge was 0.68 eV off (root mean square), where 0.5 was allowed and predicting no change gives 0.70. A change of insulator was 0.69 eV off for electrons, against 0.64, and 0.87 for holes, against 0.92. Without silica, both were about twice as far off as predicting no change. Against internal photoemission, the conduction edges of insulators other than silica lay 0.5 eV too low on silicon, on average, and 0.5 eV too high on germanium. Barriers for holes were 0.7 eV too high on average, and Al₂O₃'s and HfO₂'s on silicon 0.9 to 2.3 eV too high. Nine of the alloy channels weren't compared, SiGe among them. The channel's gap, which the barrier for electrons subtracts, is unchecked, as are the density, the permittivity and the bonds.", "properties": {}}, "caveats": ["The potential feels no long-range field, and it sets where the ions near the interface end up, and so the interface's dipole. Melting eight pairs again in r²SCAN moved their mean barriers by up to 0.7 eV, and the standard errors leave that out.", "A stack has a gap if r²SCAN gives it over 0.3 eV at its one k-point. The others are averaged in, and the mean is unsound if they are the majority.", "By our own rule, a cell is partly crystallised if its cations' strongest Bragg peak is over half a perfect crystal's. Glassy ones have 0.15 to 0.4 of it, and some lie between.", "The hybrid's gaps of these glasses can miss those of real films by about 2 eV either way. Silica's is 9.9 eV against a measured 8.9 (Afanas'ev and Stesmans, 2000)."], "this_stack": {"electron_barrier_ev": 2.118, "hole_barrier_ev": 2.924, "r2scan_gap_at_one_k_point_ev": 0.994}, "mean_of_all_stacks": {"electron_barrier_ev": 2.415, "hole_barrier_ev": 2.627, "percent_with_a_gap": 100.0}, "partly_crystallised": false, "strongest_bragg_peak_of_the_cations": 0.255, "mean_atom_of_the_channel_faces": {"bonds_to_insulator_anions": 2.125, "bonds_to_insulator_cations": 0.188, "bonds_along_the_face": 0.0, "share_with_under_four_bonds": 0.0}, "largest_force_left_ev_angstrom": 0.128, "quench_ps": 14.4, "structure_from_learned_potential": {"lattice_angstrom": [[11.361, 0.0, 0.0], [0.0, 11.361, 0.0], [0.0, 0.0, 32.465]], "sites_fractional": [["Ge", 0.0167, 0.0088, 0.4388], ["Ge", 0.2377, 0.2128, 0.4355], ["Ge", 0.0184, 0.5078, 0.4376], ["Ge", 0.2448, 0.7153, 0.4407], ["Ge", 0.5216, 0.0137, 0.4333], ["Ge", 0.7372, 0.2251, 0.4393], ["Ge", 0.509, 0.5041, 0.4347], ["Ge", 0.7261, 0.7198, 0.4329], ["Ge", 0.1309, 0.367, 0.3959], ["Ge", 0.3766, 0.1159, 0.3902], ["Ge", 0.1314, 0.8638, 0.3987], ["Ge", 0.3698, 0.6128, 0.3913], ["Ge", 0.6306, 0.3684, 0.3949], ["Ge", 0.8747, 0.1154, 0.3944], ["Ge", 0.6273, 0.8696, 0.3909], ["Ge", 0.8767, 0.6143, 0.3936], ["Ge", 0.9979, 0.2483, 0.3519], ["Ge", 0.2466, 0.9911, 0.3502], ["Ge", 0.999, 0.7498, 0.3522], ["Ge", 0.2446, 0.4923, 0.3492], ["Ge", 0.4996, 0.2501, 0.3502], ["Ge", 0.75, 0.9979, 0.3492], ["Ge", 0.4949, 0.7471, 0.3499], ["Ge", 0.7498, 0.495, 0.3499], ["Ge", 0.125, 0.125, 0.3062], ["Ge", 0.375, 0.375, 0.3062], ["Ge", 0.125, 0.625, 0.3062], ["Ge", 0.375, 0.875, 0.3062], ["Ge", 0.625, 0.125, 0.3062], ["Ge", 0.875, 0.375, 0.3062], ["Ge", 0.625, 0.625, 0.3062], ["Ge", 0.875, 0.875, 0.3062], ["Ge", 0.0, 0.0, 0.2625], ["Ge", 0.25, 0.25, 0.2625], ["Ge", 0.0, 0.5, 0.2625], ["Ge", 0.25, 0.75, 0.2625], ["Ge", 0.5, 0.0, 0.2625], ["Ge", 0.75, 0.25, 0.2625], ["Ge", 0.5, 0.5, 0.2625], ["Ge", 0.75, 0.75, 0.2625], ["Ge", 0.125, 0.375, 0.2187], ["Ge", 0.375, 0.125, 0.2187], ["Ge", 0.125, 0.875, 0.2187], ["Ge", 0.375, 0.625, 0.2187], ["Ge", 0.625, 0.375, 0.2187], ["Ge", 0.875, 0.125, 0.2187], ["Ge", 0.625, 0.875, 0.2187], ["Ge", 0.875, 0.625, 0.2187], ["Ge", 0.0, 0.25, 0.175], ["Ge", 0.25, 0.0, 0.175], ["Ge", 0.0, 0.75, 0.175], ["Ge", 0.25, 0.5, 0.175], ["Ge", 0.5, 0.25, 0.175], ["Ge", 0.75, 0.0, 0.175], ["Ge", 0.5, 0.75, 0.175], ["Ge", 0.75, 0.5, 0.175], ["Ge", 0.125, 0.125, 0.1312], ["Ge", 0.375, 0.375, 0.1312], ["Ge", 0.125, 0.625, 0.1312], ["Ge", 0.375, 0.875, 0.1312], ["Ge", 0.625, 0.125, 0.1312], ["Ge", 0.875, 0.375, 0.1312], ["Ge", 0.625, 0.625, 0.1312], ["Ge", 0.875, 0.875, 0.1312], ["Ge", 0.9894, 0.0105, 0.084], ["Ge", 0.2487, 0.2539, 0.0865], ["Ge", 0.003, 0.4984, 0.0895], ["Ge", 0.2413, 0.7608, 0.0884], ["Ge", 0.5055, 0.0002, 0.0871], ["Ge", 0.7492, 0.2499, 0.0863], ["Ge", 0.4969, 0.5057, 0.086], ["Ge", 0.7491, 0.7558, 0.0837], ["Ge", 0.1311, 0.3896, 0.0435], ["Ge", 0.3821, 0.1301, 0.0452], ["Ge", 0.1205, 0.886, 0.0413], ["Ge", 0.3689, 0.6412, 0.0461], ["Ge", 0.6253, 0.3777, 0.0428], ["Ge", 0.8579, 0.1284, 0.0355], ["Ge", 0.6435, 0.9058, 0.0376], ["Ge", 0.8845, 0.6213, 0.0451], ["Ge", 0.9861, 0.2832, 0.0011], ["Ge", 0.2633, 0.0057, 0.9999], ["Ge", 0.0204, 0.7317, 0.9993], ["Ge", 0.244, 0.5293, 0.9944], ["Ge", 0.5082, 0.2457, 0.9981], ["Ge", 0.7201, 0.0437, 0.9696], ["Ge", 0.4828, 0.7944, 0.0063], ["Ge", 0.7761, 0.4798, 0.0013], ["O", 0.6814, 0.2008, 0.7669], ["Mg", 0.7527, 0.6967, 0.5427], ["O", 0.3846, 0.3781, 0.6481], ["O", 0.2816, 0.9519, 0.5502], ["Mg", 0.2233, 0.3168, 0.6539], ["O", 0.9755, 0.7732, 0.7241], ["O", 0.3597, 0.5186, 0.8208], ["Mg", 0.3285, 0.5384, 0.6801], ["O", 0.2344, 0.9146, 0.6562], ["O", 0.2498, 0.98, 0.7438], ["Mg", 0.804, 0.7965, 0.7354], ["Mg", 0.4798, 0.9214, 0.9282], ["Mg", 0.4956, 0.2091, 0.9078], ["O", 0.7838, 0.3618, 0.6129], ["Mg", 0.4052, 0.237, 0.5973], ["Mg", 0.9953, 0.9457, 0.7514], ["O", 0.9232, 0.7632, 0.9582], ["Mg", 0.2541, 0.9738, 0.8989], ["Mg", 0.8725, 0.7255, 0.837], ["O", 0.1467, 0.6534, 0.9715], ["O", 0.0757, 0.5092, 0.7353], ["Mg", 0.7389, 0.3245, 0.8332], ["Mg", 0.537, 0.044, 0.6571], ["O", 0.3324, 0.7401, 0.4843], ["O", 0.5474, 0.1926, 0.626], ["O", 0.9675, 0.4765, 0.4863], ["Mg", 0.6607, 0.0483, 0.7365], ["Mg", 0.8482, 0.9681, 0.5913], ["O", 0.211, 0.5118, 0.6356], ["Mg", 0.428, 0.9431, 0.8438], ["O", 0.6889, 0.0919, 0.6814], ["Mg", 0.0543, 0.9937, 0.8419], ["Mg", 0.6822, 0.808, 0.6463], ["Mg", 0.3616, 0.4855, 0.5992], ["Mg", 0.5239, 0.4777, 0.7458], ["Mg", 0.893, 0.4141, 0.542], ["Mg", 0.7291, 0.5527, 0.6914], ["O", 0.2698, 0.1554, 0.627], ["O", 0.5997, 0.9025, 0.8411], ["O", 0.0521, 0.2428, 0.9529], ["O", 0.8403, 0.8744, 0.6437], ["Mg", 0.0456, 0.8693, 0.5513], ["O", 0.3867, 0.7927, 0.8114], ["O", 0.352, 0.476, 0.735], ["O", 0.5139, 0.515, 0.8964], ["Mg", 0.5843, 0.5349, 0.5227], ["Mg", 0.1825, 0.134, 0.7678], ["O", 0.534, 0.6449, 0.7609], ["O", 0.417, 0.2956, 0.9569], ["O", 0.607, 0.1641, 0.9635], ["Mg", 0.4199, 0.0219, 0.7511], ["Mg", 0.8337, 0.0581, 0.8831], ["O", 0.4776, 0.4483, 0.4842], ["Mg", 0.5972, 0.1392, 0.8195], ["O", 0.8182, 0.4074, 0.8818], ["O", 0.2032, 0.2825, 0.8026], ["Mg", 0.2343, 0.4155, 0.8448], ["O", 0.8768, 0.8188, 0.5562], ["O", 0.5509, 0.9098, 0.745], ["Mg", 0.76, 0.9312, 0.8128], ["O", 0.0443, 0.9896, 0.5946], ["Mg", 0.9391, 0.489, 0.8484], ["Mg", 0.1106, 0.5394, 0.9112], ["Mg", 0.3663, 0.6717, 0.8556], ["O", 0.6902, 0.7211, 0.6971], ["Mg", 0.2684, 0.0812, 0.6849], ["Mg", 0.3912, 0.3221, 0.5162], ["Mg", 0.6928, 0.4925, 0.5956], ["O", 0.5266, 0.8728, 0.6412], ["O", 0.4149, 0.0593, 0.8938], ["O", 0.9782, 0.6379, 0.8884], ["O", 0.3801, 0.5732, 0.9657], ["O", 0.7383, 0.6745, 0.8811], ["Mg", 0.6417, 0.1477, 0.5216], ["Mg", 0.5017, 0.7782, 0.4863], ["O", 0.0111, 0.0303, 0.6932], ["O", 0.1064, 0.134, 0.4467], ["Mg", 0.3267, 0.1667, 0.8426], ["O", 0.8155, 0.9741, 0.7525], ["Mg", 0.4911, 0.4205, 0.8448], ["Mg", 0.2254, 0.865, 0.7965], ["Mg", 0.3023, 0.7139, 0.9358], ["O", 0.969, 0.9889, 0.4908], ["Mg", 0.8438, 0.0275, 0.6753], ["Mg", 0.8233, 0.9111, 0.5084], ["O", 0.9861, 0.1516, 0.8763], ["O", 0.3582, 0.8279, 0.8951], ["Mg", 0.0258, 0.2057, 0.6933], ["O", 0.8916, 0.3025, 0.707], ["Mg", 0.9267, 0.4442, 0.7573], ["O", 0.7464, 0.7631, 0.7926], ["O", 0.2187, 0.0786, 0.9533], ["O", 0.3101, 0.2064, 0.4824], ["O", 0.7664, 0.4898, 0.744], ["O", 0.7691, 0.7768, 0.48], ["O", 0.5303, 0.7605, 0.9551], ["Mg", 0.8796, 0.7033, 0.6254], ["O", 0.7529, 0.5215, 0.5381], ["O", 0.4401, 0.0898, 0.8048], ["Mg", 0.9057, 0.1505, 0.517], ["O", 0.8563, 0.8864, 0.8665], ["O", 0.7055, 0.6753, 0.6063], ["Mg", 0.7162, 0.2122, 0.6321], ["O", 0.5782, 0.7119, 0.5318], ["Mg", 0.3721, 0.0611, 0.5165], ["O", 0.031, 0.5074, 0.5679], ["O", 0.9919, 0.2587, 0.5508], ["Mg", 0.0403, 0.2509, 0.8286], ["O", 0.8999, 0.3247, 0.803], ["O", 0.5258, 0.5069, 0.5792], ["O", 0.4716, 0.9508, 0.4796], ["O", 0.2315, 0.0141, 0.8373], ["O", 0.1882, 0.2349, 0.713], ["O", 0.9224, 0.5923, 0.8019], ["Mg", 0.291, 0.7805, 0.5438], ["O", 0.0873, 0.9376, 0.9027], ["Mg", 0.0214, 0.6257, 0.6903], ["Mg", 0.6916, 0.8368, 0.8873], ["O", 0.8502, 0.1131, 0.6223], ["Mg", 0.8533, 0.1556, 0.7826], ["O", 0.655, 0.959, 0.9284], ["Mg", 0.1196, 0.3623, 0.5768], ["O", 0.2941, 0.3585, 0.564], ["O", 0.8882, 0.3908, 0.975], ["Mg", 0.3618, 0.4566, 0.9195], ["Mg", 0.2062, 0.389, 0.7478], ["Mg", 0.913, 0.3921, 0.6513], ["Mg", 0.2189, 0.0098, 0.602], ["Mg", 0.5484, 0.5944, 0.9477], ["Mg", 0.3665, 0.8064, 0.6387], ["O", 0.0481, 0.7268, 0.6391], ["Mg", 0.2471, 0.8224, 0.7116], ["O", 0.2047, 0.4312, 0.9519], ["O", 0.6247, 0.1181, 0.4558], ["O", 0.6422, 0.4709, 0.8201], ["O", 0.0568, 0.2941, 0.6365], ["Mg", 0.5605, 0.7953, 0.7938], ["O", 0.6009, 0.4011, 0.6984], ["O", 0.5767, 0.2684, 0.8583], ["Mg", 0.3528, 0.6272, 0.7708], ["O", 0.4802, 0.1842, 0.5389], ["O", 0.3672, 0.8944, 0.9797], ["O", 0.2134, 0.7246, 0.7587], ["O", 0.7797, 0.251, 0.4907], ["Mg", 0.7178, 0.5919, 0.7871], ["O", 0.358, 0.697, 0.592], ["Mg", 0.8408, 0.6328, 0.9269], ["O", 0.7143, 0.5523, 0.958], ["Mg", 0.1294, 0.6256, 0.6011], ["Mg", 0.0658, 0.5929, 0.5182], ["O", 0.435, 0.1156, 0.7005], ["O", 0.3724, 0.7116, 0.6892], ["O", 0.8531, 0.0797, 0.9424], ["O", 0.328, 0.3088, 0.8822], ["O", 0.2602, 0.5928, 0.8927], ["Mg", 0.9966, 0.1651, 0.6022], ["O", 0.7731, 0.047, 0.539], ["O", 0.1286, 0.6162, 0.4581], ["O", 0.1311, 0.7253, 0.5469], ["Mg", 0.4933, 0.2781, 0.6773], ["Mg", 0.2364, 0.26, 0.9417], ["Mg", 0.5281, 0.7593, 0.7127], ["O", 0.045, 0.8493, 0.805], ["Mg", 0.05, 0.687, 0.7721], ["Mg", 0.0419, 0.8949, 0.6533], ["Mg", 0.6795, 0.5139, 0.879], ["O", 0.7634, 0.0999, 0.8321], ["O", 0.0723, 0.4012, 0.8712], ["O", 0.5927, 0.6379, 0.4501], ["Mg", 0.9836, 0.8113, 0.9041], ["O", 0.8811, 0.5593, 0.662], ["Mg", 0.9448, 0.3095, 0.908], ["Mg", 0.5304, 0.6821, 0.5876], ["O", 0.0218, 0.0996, 0.7877], ["Mg", 0.7301, 0.3233, 0.728], ["Mg", 0.0349, 0.0793, 0.9322]]}, "structure_after_r2scan": {"lattice_angstrom": [[11.361, 0.0, 0.0], [0.0, 11.361, 0.0], [0.0, 0.0, 32.465]], "sites_fractional": [["Ge", 0.0209, 0.0174, 0.4367], ["Ge", 0.2367, 0.2206, 0.436], ["Ge", 0.0161, 0.5172, 0.4384], ["Ge", 0.2417, 0.7209, 0.44], ["Ge", 0.5206, 0.0238, 0.4327], ["Ge", 0.735, 0.2347, 0.437], ["Ge", 0.5076, 0.5123, 0.4347], ["Ge", 0.7199, 0.729, 0.4323], ["Ge", 0.1294, 0.375, 0.3971], ["Ge", 0.3743, 0.1233, 0.3903], ["Ge", 0.1327, 0.8697, 0.3979], ["Ge", 0.3668, 0.6167, 0.3915], ["Ge", 0.6281, 0.3769, 0.3943], ["Ge", 0.8737, 0.1207, 0.3939], ["Ge", 0.6228, 0.8759, 0.39], ["Ge", 0.8744, 0.6214, 0.3946], ["Ge", 0.0004, 0.2515, 0.3516], ["Ge", 0.249, 0.9945, 0.3495], ["Ge", 0.9998, 0.7522, 0.3517], ["Ge", 0.2451, 0.4939, 0.3487], ["Ge", 0.5009, 0.2531, 0.3496], ["Ge", 0.751, 1.0, 0.3485], ["Ge", 0.4943, 0.7477, 0.3493], ["Ge", 0.7518, 0.4991, 0.3494], ["Ge", 0.125, 0.125, 0.3062], ["Ge", 0.375, 0.375, 0.3062], ["Ge", 0.125, 0.625, 0.3062], ["Ge", 0.375, 0.875, 0.3062], ["Ge", 0.625, 0.125, 0.3062], ["Ge", 0.875, 0.375, 0.3062], ["Ge", 0.625, 0.625, 0.3062], ["Ge", 0.875, 0.875, 0.3062], ["Ge", 0.0, 0.0, 0.2625], ["Ge", 0.25, 0.25, 0.2625], ["Ge", 0.0, 0.5, 0.2625], ["Ge", 0.25, 0.75, 0.2625], ["Ge", 0.5, 0.0, 0.2625], ["Ge", 0.75, 0.25, 0.2625], ["Ge", 0.5, 0.5, 0.2625], ["Ge", 0.75, 0.75, 0.2625], ["Ge", 0.125, 0.375, 0.2187], ["Ge", 0.375, 0.125, 0.2187], ["Ge", 0.125, 0.875, 0.2187], ["Ge", 0.375, 0.625, 0.2187], ["Ge", 0.625, 0.375, 0.2187], ["Ge", 0.875, 0.125, 0.2187], ["Ge", 0.625, 0.875, 0.2187], ["Ge", 0.875, 0.625, 0.2187], ["Ge", 0.0, 0.25, 0.175], ["Ge", 0.25, 0.0, 0.175], ["Ge", 0.0, 0.75, 0.175], ["Ge", 0.25, 0.5, 0.175], ["Ge", 0.5, 0.25, 0.175], ["Ge", 0.75, 0.0, 0.175], ["Ge", 0.5, 0.75, 0.175], ["Ge", 0.75, 0.5, 0.175], ["Ge", 0.125, 0.125, 0.1312], ["Ge", 0.375, 0.375, 0.1312], ["Ge", 0.125, 0.625, 0.1312], ["Ge", 0.375, 0.875, 0.1312], ["Ge", 0.625, 0.125, 0.1312], ["Ge", 0.875, 0.375, 0.1312], ["Ge", 0.625, 0.625, 0.1312], ["Ge", 0.875, 0.875, 0.1312], ["Ge", 0.9889, 0.0087, 0.0848], ["Ge", 0.2496, 0.2524, 0.088], ["Ge", 0.0048, 0.4962, 0.0904], ["Ge", 0.2419, 0.7599, 0.0899], ["Ge", 0.5061, 0.9983, 0.087], ["Ge", 0.7491, 0.2466, 0.0863], ["Ge", 0.4959, 0.5057, 0.087], ["Ge", 0.7499, 0.755, 0.085], ["Ge", 0.129, 0.3807, 0.0446], ["Ge", 0.3801, 0.13, 0.0463], ["Ge", 0.1205, 0.8835, 0.0433], ["Ge", 0.3619, 0.6354, 0.0478], ["Ge", 0.6181, 0.3716, 0.0439], ["Ge", 0.8569, 0.1214, 0.0357], ["Ge", 0.6404, 0.896, 0.0372], ["Ge", 0.886, 0.6212, 0.0474], ["Ge", 0.9809, 0.2774, 0.0029], ["Ge", 0.259, 0.006, 0.0026], ["Ge", 0.0236, 0.7297, 0.0018], ["Ge", 0.2429, 0.5152, 0.998], ["Ge", 0.5053, 0.2374, 0.9971], ["Ge", 0.7154, 0.03, 0.9716], ["Ge", 0.4719, 0.7895, 0.0096], ["Ge", 0.7731, 0.4774, 0.0077], ["O", 0.6712, 0.1955, 0.7574], ["Mg", 0.741, 0.7201, 0.5413], ["O", 0.388, 0.3865, 0.647], ["O", 0.2855, 0.9599, 0.5494], ["Mg", 0.2221, 0.3289, 0.6476], ["O", 0.9574, 0.7724, 0.7267], ["O", 0.3494, 0.524, 0.8226], ["Mg", 0.3177, 0.55, 0.6792], ["O", 0.2298, 0.9288, 0.6542], ["O", 0.2405, 0.9903, 0.7424], ["Mg", 0.7878, 0.8036, 0.7345], ["Mg", 0.4688, 0.9134, 0.9293], ["Mg", 0.4727, 0.2086, 0.9009], ["O", 0.794, 0.3818, 0.5978], ["Mg", 0.4199, 0.2541, 0.5981], ["Mg", 0.9803, 0.9462, 0.7497], ["O", 0.9233, 0.7758, 0.9636], ["Mg", 0.243, 0.9671, 0.8996], ["Mg", 0.888, 0.7599, 0.8238], ["O", 0.1474, 0.6446, 0.9763], ["O", 0.0633, 0.5182, 0.7362], ["Mg", 0.7375, 0.3301, 0.8346], ["Mg", 0.5308, 0.0426, 0.6496], ["O", 0.3317, 0.751, 0.4825], ["O", 0.5667, 0.2043, 0.6294], ["O", 0.9639, 0.4878, 0.4871], ["Mg", 0.6474, 0.0365, 0.7312], ["Mg", 0.8457, 0.9781, 0.5869], ["O", 0.2035, 0.5143, 0.6364], ["Mg", 0.4188, 0.9514, 0.8439], ["O", 0.6753, 0.9982, 0.6759], ["Mg", 0.0464, 0.9962, 0.8414], ["Mg", 0.6818, 0.8357, 0.6471], ["Mg", 0.3609, 0.5024, 0.598], ["Mg", 0.5046, 0.4845, 0.7406], ["Mg", 0.8783, 0.4264, 0.5412], ["Mg", 0.7285, 0.5628, 0.6903], ["O", 0.283, 0.1653, 0.625], ["O", 0.585, 0.8934, 0.8442], ["O", 0.0397, 0.2385, 0.9534], ["O", 0.8543, 0.8807, 0.638], ["Mg", 0.0447, 0.889, 0.5448], ["O", 0.371, 0.794, 0.8133], ["O", 0.3358, 0.4849, 0.7343], ["O", 0.5156, 0.4979, 0.9005], ["Mg", 0.5735, 0.5572, 0.5229], ["Mg", 0.1553, 0.1409, 0.7596], ["O", 0.5237, 0.645, 0.7614], ["O", 0.4138, 0.2814, 0.9555], ["O", 0.6091, 0.1521, 0.9679], ["Mg", 0.41, 0.0289, 0.7501], ["Mg", 0.824, 0.0643, 0.8806], ["O", 0.4747, 0.4598, 0.4845], ["Mg", 0.5839, 0.1599, 0.8113], ["O", 0.8177, 0.407, 0.8825], ["O", 0.1881, 0.2828, 0.8002], ["Mg", 0.2257, 0.4147, 0.8458], ["O", 0.8762, 0.8335, 0.5509], ["O", 0.5341, 0.9082, 0.7483], ["Mg", 0.7318, 0.9372, 0.8131], ["O", 0.0454, 0.0053, 0.5904], ["Mg", 0.9369, 0.5175, 0.8589], ["Mg", 0.1131, 0.5363, 0.9176], ["Mg", 0.3418, 0.6802, 0.8579], ["O", 0.6795, 0.7283, 0.6955], ["Mg", 0.2696, 0.0932, 0.6815], ["Mg", 0.3901, 0.3337, 0.5161], ["Mg", 0.6949, 0.5193, 0.592], ["O", 0.5142, 0.8673, 0.6287], ["O", 0.4067, 0.0501, 0.8962], ["O", 0.9786, 0.6347, 0.9009], ["O", 0.3829, 0.5448, 0.9714], ["O", 0.7288, 0.6735, 0.8921], ["Mg", 0.6445, 0.1644, 0.5203], ["Mg", 0.5015, 0.7948, 0.4848], ["O", 0.9992, 0.0372, 0.693], ["O", 0.104, 0.1449, 0.4483], ["Mg", 0.3005, 0.1691, 0.8363], ["O", 0.8023, 0.9762, 0.7558], ["Mg", 0.4903, 0.4342, 0.8441], ["Mg", 0.217, 0.8729, 0.7951], ["Mg", 0.3172, 0.6979, 0.9408], ["O", 0.9737, 0.9932, 0.4885], ["Mg", 0.8383, 0.0292, 0.6695], ["Mg", 0.8212, 0.9264, 0.5041], ["O", 0.9756, 0.1555, 0.8751], ["O", 0.3406, 0.8201, 0.8991], ["Mg", 0.0077, 0.2141, 0.6833], ["O", 0.8492, 0.2916, 0.6839], ["Mg", 0.9227, 0.471, 0.7675], ["O", 0.7357, 0.7655, 0.7924], ["O", 0.2079, 0.072, 0.956], ["O", 0.3107, 0.2156, 0.4828], ["O", 0.7729, 0.5047, 0.7438], ["O", 0.745, 0.7985, 0.479], ["O", 0.4974, 0.7431, 0.9578], ["Mg", 0.8805, 0.7147, 0.6215], ["O", 0.7455, 0.5469, 0.5337], ["O", 0.4291, 0.0953, 0.8044], ["Mg", 0.9083, 0.1648, 0.5107], ["O", 0.8457, 0.8911, 0.8644], ["O", 0.7073, 0.6968, 0.6044], ["Mg", 0.736, 0.248, 0.6306], ["O", 0.5628, 0.7315, 0.533], ["Mg", 0.3759, 0.0729, 0.5172], ["O", 0.0248, 0.5208, 0.5692], ["O", 0.9922, 0.2707, 0.5451], ["Mg", 0.0228, 0.2527, 0.8249], ["O", 0.8822, 0.3182, 0.7958], ["O", 0.5254, 0.5265, 0.5806], ["O", 0.4712, 0.9661, 0.4798], ["O", 0.2235, 0.01, 0.8383], ["O", 0.1705, 0.2435, 0.7086], ["O", 0.9388, 0.6021, 0.808], ["Mg", 0.289, 0.7877, 0.542], ["O", 0.0734, 0.9397, 0.9017], ["Mg", 0.0079, 0.6344, 0.6892], ["Mg", 0.6874, 0.8335, 0.8879], ["O", 0.845, 0.1224, 0.6194], ["Mg", 0.8358, 0.146, 0.7803], ["O", 0.644, 0.9365, 0.935], ["Mg", 0.1166, 0.3741, 0.5707], ["O", 0.2928, 0.3737, 0.5634], ["O", 0.8824, 0.3886, 0.9814], ["Mg", 0.3604, 0.4429, 0.922], ["Mg", 0.1909, 0.3946, 0.7446], ["Mg", 0.9185, 0.413, 0.6384], ["Mg", 0.2196, 0.0247, 0.5991], ["Mg", 0.5476, 0.5819, 0.9509], ["Mg", 0.3528, 0.8123, 0.6356], ["O", 0.0517, 0.7345, 0.6405], ["Mg", 0.2404, 0.8338, 0.7088], ["O", 0.1992, 0.4194, 0.9552], ["O", 0.6229, 0.1297, 0.4546], ["O", 0.6454, 0.4804, 0.8229], ["O", 0.0558, 0.3, 0.6298], ["Mg", 0.542, 0.795, 0.7957], ["O", 0.5997, 0.4122, 0.6992], ["O", 0.5637, 0.2758, 0.8541], ["Mg", 0.3412, 0.6329, 0.7725], ["O", 0.4838, 0.1994, 0.5402], ["O", 0.3692, 0.9011, 0.985], ["O", 0.2092, 0.7352, 0.7561], ["O", 0.7784, 0.2663, 0.4878], ["Mg", 0.6941, 0.5989, 0.7848], ["O", 0.3389, 0.6946, 0.5915], ["Mg", 0.835, 0.6414, 0.9361], ["O", 0.7118, 0.5539, 0.9658], ["Mg", 0.1367, 0.6388, 0.6009], ["Mg", 0.05, 0.6111, 0.5193], ["O", 0.4387, 0.1164, 0.6985], ["O", 0.3661, 0.7218, 0.6872], ["O", 0.841, 0.068, 0.9412], ["O", 0.3111, 0.2967, 0.8826], ["O", 0.2644, 0.5817, 0.898], ["Mg", 0.9886, 0.1756, 0.5951], ["O", 0.7778, 0.0633, 0.5351], ["O", 0.1222, 0.6287, 0.459], ["O", 0.1258, 0.7413, 0.5454], ["Mg", 0.4961, 0.2853, 0.6773], ["Mg", 0.228, 0.2502, 0.9412], ["Mg", 0.5196, 0.7627, 0.7128], ["O", 0.0356, 0.8492, 0.8049], ["Mg", 0.0521, 0.686, 0.7692], ["Mg", 0.0384, 0.9067, 0.648], ["Mg", 0.6797, 0.5157, 0.8818], ["O", 0.7427, 0.1086, 0.8312], ["O", 0.0657, 0.4063, 0.8719], ["O", 0.5886, 0.6464, 0.4501], ["Mg", 0.9715, 0.8113, 0.9058], ["O", 0.8739, 0.5685, 0.6578], ["Mg", 0.9468, 0.3107, 0.906], ["Mg", 0.526, 0.7108, 0.5905], ["O", 0.0088, 0.0976, 0.7878], ["Mg", 0.7347, 0.3364, 0.7274], ["Mg", 0.0196, 0.0756, 0.9324]]}, "definitions": "The barrier for holes is the channel's valence edge less the insulator's, and that for electrons is the insulator's conduction edge less the channel's. By our own rule, the glass's valence edge passes over one filled level for every 20 anions, which in oxides usually puts it 0.2 to 0.7 eV under the highest, and with nitrogen can put it further. Its conduction edge passes over up to as many empty levels that are spread over fewer than ten atoms.", "run_times": ["r²SCAN and HSE06 on the channel's crystal in our DFT code (8 atoms): 44 s on 16 vCPUs (Intel Xeon).", "melt, quench and vibrations of the glass with PET-MAD, 6 runs (132 atoms): 2,167 to 2,276 s each on 4 vCPUs (AMD EPYC).", "r²SCAN relaxation of the glass in our DFT code, 6 runs (132 atoms): 111 to 925 s each on 16 vCPUs (AMD EPYC, Intel Xeon).", "levels of the glass in our DFT code, once with HSE06 and twice with dielectric-dependent PBE0, 6 runs (132 atoms): 323 to 548 s each on 16 vCPUs (AMD EPYC).", "melt and quench of the insulator on the channel with PET-MAD, 10 runs (264 atoms): 1,335 to 1,858 s each on 16 vCPUs (AMD EPYC).", "r²SCAN relaxation of the stack in our DFT code, 10 runs (264 atoms): 199 to 702 s each on 16 vCPUs (AMD EPYC, Intel Xeon)."]}